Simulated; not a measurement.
{"formula": "YPtGa4", "space_group": "Cmcm", "property": "orbital make-up of the electronic states", "method": {"name": "r²SCAN, with Löwdin's projections of the states", "program": "our DFT code", "known_error": "In our tests on 61 crystals, our DFT code and VASP agreed within 0.05 eV on a centre and 1 point on a share nine times in ten, but another choice of orbitals often changes a share by 10 to 60% of itself, and typically moves a centre by 0.1 eV, or by 0.3 for an early metal's d and 0.7 for a metal's p."}, "notes": ["Our DFT code projects the states on free atoms' orbitals, made orthogonal by Löwdin's method, and our own script averages over energy, so counts and shares are approximate.", "A shell's centre is the mean energy of the middle 80% of its filled states, over all its element's atoms, and its marks are the means around their 10% and 90% points. Its count includes its share of the bonds, so a formally empty shell has one too.", "Energies are from the Fermi level, and states are counted down to −12 eV, or −17 for Y 4d, Ga 4s and Ga 4p. A shell may have gaps between its marks, so its centre is a mean and needn't be a level. Weight in a distant band can pull a mark far out, and the centre too.", "Densities of states are of both spins, and are converged to about 5%, except beside narrow peaks and in dips. Those at the Fermi level are averaged over about 0.1 eV, so beside a steep edge they take in its tail.", "The rest of the states lies in shells that aren't named, such as most elements' outer s, or in no orbital, as between the atoms. Most metals' empty p shells aren't projected on, so their neighbours' counts and shares take in part of that weight.", "The d shell of Y is wide enough to take in part of the neighbours' states, so its weight in the filled states and at the Fermi level can be too high.", "These states are calculated without spin–orbit coupling, which would split Pt 5d."], "structure": {"cell": {"a": 4.236, "b": 15.338, "c": 6.695}, "sites": [["Y", "4c", 0, 0.3759, 0.25], ["Pt", "4c", 0, 0.7205, 0.25], ["Ga", "4a", 0, 0, 0], ["Ga", "4c", 0, 0.5602, 0.25], ["Ga", "8f", 0, 0.1775, 0.0495]], "relaxed_in": "r²SCAN", "starting_structure": "a calculated one from the Alexandria database"}, "values": {"filled_shells": {"Y 4d": {"electrons_per_atom": 2.2, "centre_eV": -2.95, "lower_mark_eV": -7.5, "upper_mark_eV": -0.6}, "Pt 5d": {"electrons_per_atom": 8.9, "centre_eV": -4.39, "lower_mark_eV": -6.2, "upper_mark_eV": -2.5}, "Ga 4s": {"electrons_per_atom": 1.1, "centre_eV": -6.72, "lower_mark_eV": -10.1, "upper_mark_eV": -2.2}, "Ga 4p": {"electrons_per_atom": 2.1, "centre_eV": -3.87, "lower_mark_eV": -8.6, "upper_mark_eV": -0.9}}, "states_at_the_fermi_level_per_eV_per_atom": 0.26, "mean_states_per_eV_per_atom_in_ranges_from_the_fermi_level": {"−1.5 to 0 eV": 0.33, "−0.3 to 0 eV": 0.29, "0 to 0.3 eV": 0.22, "0 to 1.5 eV": 0.32}, "shares_at_the_fermi_level_percent": {"Ga 4p": 49, "Y 4d": 26, "Ga 4s": 11, "Pt 5d": 10, "the rest": 5}, "states_at_the_fermi_level_per_eV_per_atom_of_its_element": {"Y 4d": 0.4, "Pt 5d": 0.15, "Ga 4s": 0.043, "Ga 4p": 0.19}}, "ground_state": {"method": "r²SCAN", "program": "our DFT code", "energy_above_hull_meV_per_atom": 17, "magnetic_order": "none"}, "notes_on_the_results": {"notes": ["Within 1.5 eV of the Fermi level the density of states, per eV and atom and averaged over about 0.1 eV, is highest (0.49) at −1.35 eV. Within 1.5 eV of the Fermi level it is lowest (0.21) at +0.20 eV."]}, "run_times": {"this_property": ["Our DFT code, r²SCAN single point with density of states (12 atoms, 486 k-points, 2,560-point k-mesh for the density of states): 52 s on 16 vCPUs (AMD EPYC)."]}}